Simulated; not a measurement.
{"formula": "Cu4P3Se4", "space_group": "P-1", "property": "dielectric response", "method": {"name": "r²SCAN perturbation theory, at 0 K", "program": "dft", "known_error": "In our tests against measurements, in r²SCAN, electronic permittivities over 5, in transition metals' compounds, were typically 16% too high (12 crystals), and static ones under 20 in those compounds were 13% off (10, mostly measured at room temperature)."}, "notes": ["In our tests on crystals that have gaps under 1.5 eV and no Pb or Bi, the electronic permittivity was up to 40% off.", "Our six compounds of Cu had electronic permittivities 15 to 38% too high.", "The indices and the reflectance, at normal incidence, hold well below the gap and above the vibrations, and the polarisability is by Clausius and Mossotti's relation. A single permittivity is a mean over directions, and the single index and the reflectance follow from the mean electronic permittivity. The principal indices are listed lowest first, and the birefringence is their spread.", "Tensors have x along a and y in the plane of a and b, and a Born tensor is that of the atom at its site's listed position, with a row for each direction of the field. An element's sites are numbered in the structure's order.", "The listed frequencies are harmonic, at Γ and transverse, with each degenerate set given once. Stability away from Γ wasn't calculated.", "The remaining notes are on the crystal's structure and ground state.", "r²SCAN puts Cu's and Ag's filled d levels too high, so such a compound's gap is typically 0.6 to 1.1 eV too narrow, and can close."], "caution": "Some of these results are doubtful; see the notes after them.", "structure": {"cell": {"a": 6.439, "b": 7.077, "c": 10.609, "alpha": 73.28, "beta": 75.19, "gamma": 77.37}, "sites": [["Cu", "2i", 0.1144, 0.0857, 0.0931], ["Cu", "2i", 0.1472, 0.5102, 0.2572], ["Cu", "2i", 0.295, 0.7882, 0.6907], ["Cu", "2i", 0.3739, 0.1213, 0.2552], ["P", "2i", 0.096, 0.0255, 0.5678], ["P", "2i", 0.1527, 0.3932, 0.9779], ["P", "2i", 0.3328, 0.5604, 0.0466], ["Se", "2i", 0.1943, 0.8424, 0.2917], ["Se", "2i", 0.2315, 0.4522, 0.7527], ["Se", "2i", 0.2904, 0.275, 0.4373], ["Se", "2i", 0.2925, 0.878, 0.9089]], "relaxed_in": "r²SCAN", "starting_structure": "a calculated one from the Materials Cloud three-dimensional crystals database, as copied in the data set Massive Atomic Diversity"}, "values": {"static_permittivity": 12.5, "electronic_permittivity": 9.76, "ionic_permittivity": 2.73, "refractive_index": 3.12, "principal_refractive_indices": [2.985, 3.007, 3.365], "birefringence": 0.38, "reflectance_below_the_gap": 0.265, "electronic_polarisability_Å3_per_formula_unit": 39.3, "static_permittivity_tensor": [[12.7, -0.3, -2.4], [-0.3, 11.7, 0.7], [-2.4, 0.7, 13.1]], "electronic_permittivity_tensor": [[9.84, 0.34, -1.03], [0.34, 9.06, -0.47], [-1.03, -0.47, 10.4]], "born_charges_e": [{"site": "Cu1", "mean": 0.71, "tensor": [[0.85, -0.39, -0.02], [-0.32, 0.63, 0.78], [-0.06, 0.36, 0.67]]}, {"site": "Cu2", "mean": 0.6, "tensor": [[0.68, 0.14, 0.28], [0.29, 1.13, -0.17], [0.33, 0.1, 0]]}, {"site": "Cu3", "mean": 0.57, "tensor": [[0.88, 0.28, -0.65], [0.2, 0.28, 0.33], [-0.44, 0.31, 0.56]]}, {"site": "Cu4", "mean": 0.6, "tensor": [[0.74, 0.13, -0.22], [0.18, 0.57, -0.04], [-0.04, 0.13, 0.5]]}, {"site": "P1", "mean": 1.23, "tensor": [[0.97, 0.18, -0.3], [-0.01, 0.45, -0.15], [-0.95, -0.61, 2.25]]}, {"site": "P2", "mean": 0.49, "tensor": [[0.06, 0.33, 0.01], [0.17, 0.29, -0.37], [-0.09, -0.08, 1.14]]}, {"site": "P3", "mean": 0.73, "tensor": [[0.72, -0.33, -0.23], [-0.09, 0.67, -0.68], [-0.09, -0.64, 0.79]]}, {"site": "Se1", "mean": -1.31, "tensor": [[-1.08, 0.01, 0.33], [-0.12, -1.23, -0.2], [0.62, -0.26, -1.61]]}, {"site": "Se2", "mean": -1.09, "tensor": [[-1.32, 0, 0.05], [-0.27, -0.62, 0.16], [0.14, 0.08, -1.35]]}, {"site": "Se3", "mean": -1.15, "tensor": [[-0.99, -0.51, 0.28], [-0.21, -0.87, 0.09], [0.43, 0.53, -1.58]]}, {"site": "Se4", "mean": -1.4, "tensor": [[-1.52, 0.16, 0.48], [0.18, -1.29, 0.25], [0.15, 0.08, -1.37]]}], "infrared_active_frequencies_cm-1": [44, 52, 59, 62, 76, 79, 84, 97, 109, 112, 116, 117, 126, 140, 147, 158, 169, 181, 195, 203, 209, 218, 262, 280, 285, 348, 360, 378, 399, 457], "permittivity_that_each_adds": [0.08, 0.43, 0.86, 0.14, 0.01, 0.18, 0.09, 0.09, 0.07, 0.03, 0.04, 0.01, 0.03, 0.08, 0.03, 0.02, 0.01, 0.01, 0.08, 0.03, 0.09, 0.02, 0.03, 0.02, 0.01, 0.07, 0.11, 0.03, 0.03, 0.0], "other_optical_frequencies_cm-1": [31, 50, 53, 56, 63, 76, 80, 85, 100, 104, 108, 126, 133, 135, 143, 153, 167, 174, 178, 189, 201, 210, 216, 220, 277, 358, 362, 373, 412, 436, 439, 476, 503], "highest_polar_longitudinal_frequency_cm-1": 457}, "ground_state": {"method": "r²SCAN", "program": "dft", "energy_above_hull_meV_per_atom": 7, "magnetic_order": "none"}, "notes_on_the_results": {"notes": ["The k-mesh may be coarse for the vibrations. It wasn't refined further, since a small error in their forces would change the static permittivity by under 4%.", "The least direct gap is only 1.26 eV in r²SCAN, whose gaps are usually too narrow, so the electronic permittivity and the figures that grow with it may be too large. In our tests r²SCAN's ε∞ was 7% above measurement in GaAs, but 29% in Cu₂O, whose band edge has d states.", "Of the 2.73 that the ions add to the mean permittivity, 0.86 comes from the vibration at 59 cm⁻¹ (kinetic energy 81% Cu and 17% Se) and 0.43 from that at 52 cm⁻¹ (74% Cu and 18% Se). The polar vibrations' mean frequency, weighted by what each adds and taken over inverse squares, is 71 cm⁻¹. That leaves out those under 52 cm⁻¹, which together add only 0.08.", "The lowest optical vibration's kinetic energy is 86% Cu and 13% Se, and the highest one's 99% P.", "The structure's symmetry forbids piezoelectricity."]}, "run_times": {"this_property": ["r²SCAN DFPT Γ-point phonons, permittivity and Born charges with their ground state (22 atoms, 60 k-points, further k-points of its own for the field's response): 13 min on 16 vCPUs (Intel Xeon)."]}}